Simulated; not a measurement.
{"formula": "LaRhAgGa2", "space_group": "P4/nmm", "property": "electric field gradients and quadrupole couplings", "method": {"name": "r²SCAN", "program": "dft", "known_error": "In our tests on 74 crystals, 83 quadrupole couplings of various elements lay typically 10% from the measured ones, and within 25% four times in five, though small ones can be far off."}, "notes": ["The gradients are for atoms at rest. Vzz is the tensor's principal value of largest size. A coupling is the size of eQVzz/h, for the isotope's tabulated quadrupole moment Q (Stone, IAEA, INDC(NDS)-0833, 2021). A site's number counts its element's sites in the structure's order."], "caution": "Some of these results are doubtful; see the notes after them.", "values": {"sites": {"La": {"Vzz_1e21_V_per_m2": -3.31, "asymmetry": 0.0, "isotope": "139La", "quadrupole_coupling_size_MHz": 16.5, "highest_NQR_line_MHz": 3.54}, "Rh": {"Vzz_1e21_V_per_m2": 5.05, "asymmetry": 0.0}, "Ag": {"Vzz_1e21_V_per_m2": -0.94, "asymmetry": 0.0}, "Ga1": {"Vzz_1e21_V_per_m2": -5.42, "asymmetry": 0.0, "Vzz_axis": "along c", "isotope": "69Ga", "quadrupole_coupling_size_MHz": 22.4, "highest_NQR_line_MHz": 11.2}, "Ga2": {"Vzz_1e21_V_per_m2": -0.4, "asymmetry": 0.0, "Vzz_axis": "along c (towards a neighbouring Ag)", "isotope": "69Ga", "quadrupole_coupling_size_MHz": 1.64, "highest_NQR_line_MHz": 0.822}}}, "structure": {"origin_choice": 2, "cell": {"a": 4.362, "c": 10.525}, "sites": [["La", "2c", 0.25, 0.25, 0.234], ["Rh", "2a", 0.75, 0.25, 0], ["Ag", "2c", 0.25, 0.25, 0.6405], ["Ga", "2b", 0.75, 0.25, 0.5], ["Ga", "2c", 0.25, 0.25, 0.8887]], "relaxed_in": "r²SCAN", "starting_structure": "a calculated one from the Open Quantum Materials Database"}, "ground_state": {"method": "r²SCAN", "program": "dft", "energy_above_hull_meV_per_atom": 49, "magnetic_order": "none"}, "notes_on_the_results": {"notes": ["At Ga2, a coarser mesh of k-points changes the gradient by 17%.", "By Löwdin's projections, Ga1's p orbital along the axis of Vzz holds 0.92 electrons, and the two across it 0.73 each on average; Ga2's p orbital along the axis of Vzz holds 0.86 electrons, and the two across it 0.75 each on average. These counts move charge from anions to cations, so they compare only between sites with like neighbours, and to about 0.03 electron. In our tests an imbalance of under 0.2 electron followed the gradient poorly.", "At La, Rh and Ag, a coarser mesh of k-points may change the gradient by up to a quarter, or by 0.04 × 10²¹ V/m² where it is small."]}, "run_times": {"this_property": ["r²SCAN single point with electric field gradients, 2 runs (10 atoms): 17 s (968 k-points) and 36 s (1,960 k-points) on 16 vCPUs (Intel Xeon).", "r²SCAN single point (10 atoms, 432 k-points): 54 s on 4 vCPUs (Intel Xeon).", "Together these used 18 vCPU-minutes."]}}